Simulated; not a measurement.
{"formula": "Ba3Sn2S7", "space_group": "P2_1/c", "property": "lattice thermal conductivity", "of": {"temperature_K": 600}, "method": {"name": "the phonons' Boltzmann equation with three-phonon, four-phonon and isotope scattering, and wave-like tunnelling between branches, on forces from r²SCAN+rVV10", "program": "The DFT code, phono3py 4.13 and FourPhonon 1.3, with our own scripts for the force constants", "known_error": "In our tests near 300 K, some in PBEsol, crystals that were too anharmonic for this method or had imaginary modes came out at 0.3 to 4 times the measured value."}, "notes": ["An element's sites are numbered in the order in which the structure lists them.", "Wavevectors q are in the reciprocal axes of the conventional cell.", "The values leave out spin–orbit coupling.", "The remaining notes are on the crystal's structure and ground state.", "The gap in r²SCAN+rVV10 is typically 20 to 30% too narrow, by our tests."], "caution": "Some of these results are doubtful; see the notes after them.", "structure": {"cell": {"a": 11.081, "b": 6.77, "c": 18.745, "beta": 100.89}, "sites": [["Ba", "4e", 0.0115, 0.2204, 0.1079], ["Ba", "4e", 0.2416, 0.2227, 0.8342], ["Ba", "4e", 0.4411, 0.2289, 0.6103], ["Sn", "4e", 0.2247, 0.7018, 0.1957], ["Sn", "4e", 0.2945, 0.7021, 0.5032], ["S", "4e", 0.0453, 0.5623, 0.23], ["S", "4e", 0.1733, 0.5802, 0.0667], ["S", "4e", 0.1813, 0.1003, 0.989], ["S", "4e", 0.2524, 0.047, 0.1924], ["S", "4e", 0.2674, 0.6805, 0.8816], ["S", "4e", 0.4059, 0.5297, 0.2467], ["S", "4e", 0.5, 0.7256, 0.5614]], "relaxed_in": "r²SCAN+rVV10", "starting_structure": "a measured one from the Crystallography Open Database"}, "values": {"conductivity_W_per_m_K": null}, "ground_state": {"method": "r²SCAN+rVV10", "program": "dft", "energy_above_hull_meV_per_atom": 9, "magnetic_order": "none"}, "notes_on_the_results": {"notes": ["The conductivity isn't settled, since at 600 K the calculated widths of its phonons are on average 11.2% of their frequencies, and we trust this perturbation theory only up to 8%. Without four-phonon scattering, whose calculated rates are unsure once they are so high, the mean width would be 6.2%. The fitted force constants give no imaginary phonon.", "The solution itself came to 0.35 W/(m K), as a mean over directions. That and the figures below may be far off, and count as no values. In our tests, crystals that were too anharmonic mostly came out at 0.4 to 0.9 times their measured conductivities, but CuI at 4 times. The force constants were fitted to the forces in 70 randomly displaced supercells, with Born charges found by perturbation theory with r²SCAN.", "By direction, the solution came to 0.35 W/(m K) along a, 0.33 along b and 0.37 along c, and its principal values are 0.33, 0.33 and 0.38. The lowest lies 26° from the normal to b and c.", "The heat capacity is 1.41 MJ/(m³ K). In displacements as large as classical thermal motion's, the cubic forces are 28% of the harmonic ones. The strongest bonds set that figure, which says little of a loosely held atom. Over all the modes, most of which carry little heat, the phonons' widths are on average 11.2% of their frequencies, and would be 6.2% without four-phonon scattering. Four-phonon collisions make 29% of the scattering of those that carry the heat.", "Half of the heat is carried by phonons below 23 cm⁻¹, and nine tenths below 91, in a spectrum that reaches 414 and whose widest gap runs from 237 to 275. Half is carried by free paths of over 5.8 nm, in modes that hold 0.32% of the heat capacity. Half is carried by phonons that are faster than 1.8 km/s, and half by those that live longer than 2.9 ps. These medians follow whichever modes still carry the heat, so more scattering can raise them.", "By frequency, in steps of 25 cm⁻¹ from zero, the shares of the heat are 54, 27, 6, 3, 2, 0, 1, 1 and 2%, with 3% above 225. By branch, counted from the lowest at each wavevector, the first 6 carry 25, 26, 10, 12, 5 and 1%, and the other 138 together 22%.", "These are the 8 modes with the largest shares of the heat on this mesh of 105 wavevectors, each with its number of equivalent wavevectors, its frequency, speed and lifetime, and their joint share: branch 3 at q = (1/5, 0, 0), ×2, 23 cm⁻¹, 3.4 km/s, 4.7 ps, 4.6%; branch 4 at q = (0, 0, 1/3), ×2, 23 cm⁻¹, 3.7 km/s, 3.4 ps, 4.2%; branch 1 at q = (0, 1/7, 0), ×2, 14 cm⁻¹, 1.9 km/s, 9.7 ps, 3.6%; branch 2 at q = (1/5, 0, −1/3), ×2, 17 cm⁻¹, 2.2 km/s, 8.2 ps, 3.4%; branch 2 at q = (1/5, 0, 0), ×2, 12 cm⁻¹, 1.9 km/s, 11 ps, 3.2%; branch 2 at q = (0, 1/7, 1/3), ×4, 18 cm⁻¹, 2.0 km/s, 5.0 ps, 3.2%; branch 1 at q = (1/5, 0, 0), ×2, 11 cm⁻¹, 1.8 km/s, 11 ps, 3.0%; branch 2 at q = (0, 0, 1/3), ×2, 13 cm⁻¹, 2.0 km/s, 8.0 ps, 2.9%. The modes nearest Γ also stand for the longer waves that the mesh misses, so their shares, and those of the lowest frequencies, depend on the mesh. The four-phonon rates are sampled at random, so the lifetime and share of a mode that is scattered mostly that way can be far off.", "It would be 18% higher without four-phonon scattering, the same with one isotope of each element, and the same by relaxation times. Tunnelling between modes gives 67% of it, or 0.23 W/(m K), which is left out of the shares of the heat above. Our own correction for the longest sound waves, which phono3py's mesh samples poorly, gives 7% of the conductivity. In grains of 100 nm, whose walls scatter every phonon, it is 0.34 W/(m K), or 97% as much. That includes 0.23 W/(m K) of tunnelling, which was calculated again with the walls' scattering added to the modes' widths. Of the heat in those grains, tunnelling aside, half is carried below 24 cm⁻¹ and nine tenths below 98, and the lowest three branches carry 58%. With tunnelling, the conductivity within such a grain is 0.33 W/(m K) along a, 0.33 along b and 0.36 along c. Tunnelling isn't calculated again for the mean values without four-phonon scattering and with one isotope of each element, but is held at 0.23 W/(m K).", "By the fitted force constants, the lowest optical mode at Γ is 24 cm⁻¹, moving the atoms mostly along a, with 59% of its kinetic energy on Ba (25% on Ba2 and 17% on Ba1), 26% on S and 15% on Sn (14% on Sn2); and the lowest mode of the waves that double the cell, at q = (0, 0, 1/2), is 16 cm⁻¹, moving the atoms mostly along a, with 52% of its kinetic energy on Ba (18% on Ba2 and 17% on Ba1), 24% on Sn (13% on Sn2 and 11% on Sn1) and 24% on S. Under 40 cm⁻¹ the fit can be off by tens of cm⁻¹, and can hide a weak instability. A mode can be low because its atoms are heavy, so these shares needn't show which atom is held most loosely.", "At 600 K its phonons are strongly damped. Heat then also shifts their frequencies, which is left out, and can change the value by a third or more.", "A separate calculation of its harmonic spectrum, by frozen waves, found no imaginary mode at its own wavevectors."]}, "run_times": {"this_property": ["Drawing of randomly displaced supercells: 5 s on 4 vCPUs (Intel Xeon).", "r²SCAN+rVV10 single point, 74 runs: from 16 s (144 atoms, 2 k-points) to 4.0 min (144 atoms, 2×2×2 k-mesh) on 16 vCPUs, summing to 99 min.", "r²SCAN DFPT permittivity and Born charges with their ground state (48 atoms, 12 k-points, further k-points of its own for the field's response): 74 s on 16 vCPUs (Intel Xeon).", "phono3py and FourPhonon, phonon Boltzmann transport with three-phonon scattering and randomly sampled four-phonon processes, after a fit of force constants to given forces (48 atoms, 105 three-phonon q-points): 31 min on 16 vCPUs (AMD EPYC).", "Together these used 35 vCPU-hours."]}}